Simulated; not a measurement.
{"formula": "Na4SrHg3F12", "space_group": "Im-3", "property": "relaxed structure and formation energy", "method": {"name": "r²SCAN", "program": "dft", "known_error": "On oxides and halides in our tests, it missed measured formation enthalpies by 0.07 eV per atom and volumes by 1% on average. Its competing phases and elements may have used any of our builds. Put on one zero, their energies agreed within 0.13 meV per atom in nine of ten, but about one magnetic run in fifty ended in another state."}, "notes": ["A learned potential took the relaxation's first steps, and DFT finished it. No distortion of lower symmetry was looked for, except any that an order of spins or orbitals brings, so the crystal may be unstable against one.", "The values with spin–orbit coupling rest on a further run, with no atom moved. All the others leave it out.", "The hull is built from a list of measured and predicted phases of these elements, in the same method. Most of those were relaxed by a learned potential and then loosely by DFT, which in a few left the potential's cell as it was.", "The formation energy is relative to bcc Na, fcc Sr (ferromagnetic in r²SCAN, unlike the real metal; the moments lower that metal by about 8 meV per Sr atom), solid Hg and F₂ molecules.", "Our list of phases has no other structure of this formula, so none was compared.", "The gap of a halide in r²SCAN is typically 25 to 35% too narrow, by our tests."], "values": {"formation_energy_eV_per_atom": -2.494, "energy_above_hull_meV_per_atom": 48, "cohesive_energy_eV_per_atom": 3.4, "band_gap_eV": 2.66, "gap_is_direct": false, "least_direct_gap_eV": 2.68, "density_g_per_cm3": 5.94, "volume_Å3_per_atom": 14.1, "magnetic_order": "none", "formation_energy_with_spin_orbit_eV_per_atom": -2.488, "band_gap_with_spin_orbit_eV": 2.57, "least_direct_gap_with_spin_orbit_eV": 2.59, "dimensions_of_bonding": 3, "is_polar": false, "nearest_neighbours_Å": {"Na–F": 2.2, "Hg–F": 2.21, "Sr–F": 2.79}, "neighbours": {"Na": "6 F at 2.20 Å [NaF₆ octahedron, angles 85 to 95°]", "Sr": "12 F at 2.79 Å [SrF₁₂ icosahedron]", "Hg": "4 F at 2.21 Å [HgF₄ square, angles 78 to 102°]", "F": "2 Na at 2.20 Å, 1 Hg at 2.21 Å and 1 Sr at 2.79 Å"}, "shortest_distances_of_other_pairs_Å": {"Na–Sr": 3.58, "Na–Hg": 3.58}, "lowest_mixture_of_other_formulas": [{"formula": "HgF2", "space_group": "Fm-3m", "share_of_atoms": 0.45, "formation_energy_eV_per_atom": -1.614, "structure_is_from": "the Materials Project"}, {"formula": "NaF", "space_group": "Fm-3m", "share_of_atoms": 0.4, "formation_energy_eV_per_atom": -2.951, "structure_is_from": "the Materials Project"}, {"formula": "SrF2", "space_group": "Fm-3m", "share_of_atoms": 0.15, "formation_energy_eV_per_atom": -4.24, "structure_is_from": "the Materials Project"}], "energy_above_that_mixture_meV_per_atom": 48}, "structure": {"cell": {"a": 8.262}, "sites": [["Na", "8c", 0.25, 0.25, 0.25], ["Sr", "2a", 0, 0, 0], ["Hg", "6b", 0, 0.5, 0.5], ["F", "24g", 0, 0.1683, 0.2924]], "relaxed_in": "r²SCAN", "before_relaxation": {"source": "a calculated one from the Alexandria database", "space_group": "Im-3", "cell": {"a": 8.448}, "sites": [["Na", "8c", 0.25, 0.25, 0.25], ["Sr", "2a", 0, 0, 0], ["Hg", "6b", 0, 0.5, 0.5], ["F", "24g", 0, 0.1662, 0.2927]]}}, "notes_on_the_results": {"notes": ["Through its 6 F, Na shares faces with 2 Sr, and corners with 6 Na (Na–F–Na 140°) and 6 Hg. Through its 12 F, Sr shares faces with 8 Na, and edges with 6 Hg. Through its 4 F, Hg shares edges with 2 Sr, and corners with 8 Na.", "No moments survive from a start with parallel spins.", "The band gap is indirect, from H to Γ. The least direct gap lies at Γ."]}, "run_times": {"relaxation_and_ground_state": ["The learned potential PET-MAD, first guess at the structure, which DFT may not use (20 atoms): 9 s on 4 vCPUs (AMD EPYC).", "r²SCAN single point, 3 runs (20 atoms): from 8 s (3×3×3 k-mesh) to 16 s (6×6×6 k-mesh) on 4 vCPUs (Intel Xeon), summing to 38 s.", "r²SCAN relaxation (20 atoms, 32 k-points, 5 steps): 14 s on 4 vCPUs (Intel Xeon).", "r²SCAN single point with band energies, 2 runs (20 atoms, 32 k-points): 10 s (bands at 4 k-points) and 16 s (bands at 21 k-points) on 4 vCPUs (Intel Xeon).", "r²SCAN+SOC single point with band energies (20 atoms, 3×3×3 k-mesh, bands at 9 k-points): 13 s on 16 vCPUs (Intel Xeon).", "Together these used 9.3 vCPU-minutes."]}}